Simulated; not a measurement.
{"material": "Hf0.25Zr0.75O2 with Ti on 6.25% of the cation sites, stress-free", "wanted": "its permittivity, stiffness and piezoelectric constants", "series": ["Fluorite oxides with 2 Ti on cation sites, in a cell of 32 formula units, stress-free: the host changes", "Hf0.25Zr0.75O2 with 2 X on cation sites, in a cell of 32 formula units, stress-free: the element X changes", "Hf0.25Zr0.75O2 with n Ti on cation sites, in a cell of 32 formula units, stress-free: the number n changes"], "method": "Plane-wave PAW DFT in our DFT code, at 0 K, in a neutral periodic cell of 32 formula units, Zr23Hf7Ti2O64, with a smooth cutoff centred at 570 eV (510 in HSE06). Structures were searched with the learned potential PET-MAD, and relaxed on the forces of r²SCAN+rVV10. The cations are in one fixed quasi-random arrangement. The search for the tetragonal phase leans against forms in which Hf and Zr lose their eighth bond, so such a form can lie lower. The cell's edges are relaxed and its angles held, but for the monoclinic one. Values in r²SCAN, PBEsol, LDA and HSE06 are each relaxed again in that functional, on its own lattice. Gaps are between the last filled and the first empty level on four k-points that include Γ, after a search for lower electronic states. Optical permittivities and Born charges are by perturbation theory, on k-points that our DFT code refines. The ions' harmonic response, the stiffness and the Berry phases are by finite differences on the k-point (¼, ¼, ¼), and in HSE06 on those four points.", "definitions": "Permittivities are relative and at fixed strain, stiffnesses are at fixed field, and piezoelectric constants are the proper ones. All are those of one domain, with no part from moving walls, hopping defects or a change of phase. Axes 1, 2 and 3 are x, y and z, which lie along or near each cell's a, b and c. In the polar phase a is the long axis, and c points along the polarisation as counted from the fluorite structure. The tetragonal phase has a cell like the fluorite's, and its fourfold axis is that of its largest shift, which is usually a. d33f is along c, with the plane across it clamped. A mean is a third of the trace. The effective polar frequency is that at which one vibration with all the Born charges' strength would give the ions' part of the permittivity. The shifts are means along axis 3, for a field or a strain along it, and linearity is tested only there. Coordinations are Hoppe's effective ones.", "known_errors": ["Mean errors of r²SCAN+rVV10 against measurements at room temperature, with marks that were set beforehand: monoclinic and polar fluorites' static permittivity, 17% on 4 values (mark 25%); bulk yttria-stabilised zirconia's static permittivity, 21% on 4 values (mark 20%) and 44% on 1 change with doping, which misses; doped tetragonal and cubic films' static permittivity, 41% on 6 values (mark 25%), which misses; yttria-stabilised zirconia's optical permittivity, 9% on 1 value (mark 10%).", "For HfO2 and its alloys alone, the sizes were off by these amounts: static permittivity −31 to +145% (8 values).", "For ZrO2 and its alloys alone, the sizes were off by these amounts: static permittivity −11 to +27% (6 values); optical permittivity +9% (1 value).", "Laboratories differ by up to about half on these permittivities. Stiffnesses, piezoelectric constants, strained films and uncompensated vacancies weren't checked against measurements.", "Against denser k-meshes, in one or two doped cells, the semilocal permittivities, stiffnesses and e33 moved by 0.2% at most, and the shears' e by under 2%, but the one k-point splits tetragonal HfO2's two equal principal values by up to 6%.", "In 16 polar cells VASP, along our DFT code's patterns of shifts, differed on average by 2.9% in the ions' part of ε33, 3.7% in e33 and 0.6% in C33.", "In 3 doped hafnias, the standard deviation between two or three quasi-random arrangements was 0 to 2% in the monoclinic phase's mean static permittivity, 1 to 5% in the polar one's, 18 to 39% in the tetragonal one's and 7 to 43% in e33.", "In 5 doped zirconias, the standard deviation between two or three quasi-random arrangements was 0 to 1% in the monoclinic phase's mean static permittivity, 1 to 10% in the polar one's, 2 to 7% in the tetragonal one's and 3 to 32% in e33."], "doubts": ["Some of these results are doubtful; see the notes after them."], "phases": {"polar orthorhombic (Pca2₁)": {"mean_static_permittivity": {"r²SCAN+rVV10": 26.5, "r²SCAN": 27.5, "PBEsol": 27.9, "LDA": 25.6, "HSE06": 26.1}, "static_permittivity_11_22_33": {"r²SCAN+rVV10": [22.3, 28.8, 28.4], "r²SCAN": [22.7, 29.9, 30.1], "PBEsol": [23.7, 31.0, 29.0], "LDA": [22.2, 28.4, 26.2], "HSE06": [21.7, 28.0, 28.6]}, "mean_optical_permittivity": {"r²SCAN+rVV10": 5.1, "r²SCAN": 5.06, "PBEsol": 5.56, "LDA": 5.56, "HSE06": 4.69}, "e33_C_per_m2": {"r²SCAN+rVV10": -1.95, "r²SCAN": -1.95, "PBEsol": -1.79, "LDA": -1.8, "HSE06": -1.73}, "e31_C_per_m2": {"r²SCAN+rVV10": -2.59, "r²SCAN": -3.18, "PBEsol": -2.37, "LDA": -1.63, "HSE06": -2.98}, "e32_C_per_m2": {"r²SCAN+rVV10": -2.27, "r²SCAN": -2.41, "PBEsol": -2.11, "LDA": -1.84, "HSE06": -2.13}, "e15_C_per_m2": {"r²SCAN+rVV10": -0.45, "r²SCAN": -0.55, "PBEsol": -0.44, "LDA": -0.29, "HSE06": -0.53}, "e24_C_per_m2": {"r²SCAN+rVV10": 0.69, "r²SCAN": 0.63, "PBEsol": 0.75, "LDA": 0.81, "HSE06": 0.58}, "d33_pm_per_V": {"r²SCAN+rVV10": -2.9, "r²SCAN": -2.6, "PBEsol": -2.6, "LDA": -3.2, "HSE06": -2.2}, "d31_pm_per_V": {"r²SCAN+rVV10": -5.9, "r²SCAN": -9.7, "PBEsol": -5.3, "LDA": -2.1, "HSE06": -9.3}, "d32_pm_per_V": {"r²SCAN+rVV10": -3.2, "r²SCAN": -3.2, "PBEsol": -3.1, "LDA": -2.8, "HSE06": -2.5}, "d15_pm_per_V": {"r²SCAN+rVV10": -5.5, "r²SCAN": -7.9, "PBEsol": -5.7, "LDA": -3.2, "HSE06": -8.0}, "d24_pm_per_V": {"r²SCAN+rVV10": 7.7, "r²SCAN": 7.1, "PBEsol": 9.1, "LDA": 9.4, "HSE06": 6.6}, "d33f_pm_per_V": {"r²SCAN+rVV10": -5.28, "r²SCAN": -5.34, "PBEsol": -5.0, "LDA": -4.8, "HSE06": -4.55}, "C11_C22_C33_GPa": {"r²SCAN+rVV10": [334, 381, 372], "r²SCAN": [284, 372, 370], "PBEsol": [330, 369, 360], "LDA": [390, 394, 376], "HSE06": [284, 388, 385]}, "C23_C13_C12_GPa": {"r²SCAN+rVV10": [116, 87, 122], "r²SCAN": [111, 67, 98], "PBEsol": [116, 92, 124], "LDA": [130, 119, 156], "HSE06": [117, 68, 101]}, "C44_C55_C66_GPa": {"r²SCAN+rVV10": [87, 82, 125], "r²SCAN": [83, 70, 116], "PBEsol": [81, 77, 119], "LDA": [86, 90, 131], "HSE06": [86, 69, 115]}, "Hill_bulk_and_shear_moduli_GPa": {"r²SCAN+rVV10": [192, 107], "r²SCAN": [173, 101], "PBEsol": [191, 101], "LDA": [219, 110], "HSE06": [178, 102]}, "gap_eV": {"r²SCAN+rVV10": 3.41, "r²SCAN": 3.41, "PBEsol": 3.03, "LDA": 3.04, "HSE06": 4.79}, "lattice_constants_A": {"r²SCAN+rVV10": [5.254, 5.031, 5.059], "r²SCAN": [5.276, 5.042, 5.075], "PBEsol": [5.242, 5.023, 5.05], "LDA": [5.193, 4.986, 5.007], "HSE06": [5.269, 5.032, 5.066]}, "what_explains_them_in_r²SCAN+rVV10": {"volume_per_cation_site_A3": 33.43, "density_g_per_cm3": 6.935, "by_element": {"Ti": {"coordination": 5.8, "bond_A": 2.01, "bader_charge_e": 2.36, "mean_born_charge_e": 5.27, "shift_against_O_pm_per_MV_per_cm": 1.34, "shift_against_O_pm_per_percent_of_strain": -2.19}, "Zr": {"coordination": 6.7, "bond_A": 2.143, "bader_charge_e": 2.69, "mean_born_charge_e": 5.38, "shift_against_O_pm_per_MV_per_cm": 0.94, "shift_against_O_pm_per_percent_of_strain": -1.33}, "Hf": {"coordination": 6.8, "bond_A": 2.131, "bader_charge_e": 2.73, "mean_born_charge_e": 5.29, "shift_against_O_pm_per_MV_per_cm": 0.8, "shift_against_O_pm_per_percent_of_strain": -1.06}, "O": {"coordination": 3.4, "bond_A": 2.129, "bader_charge_e": -1.34, "mean_born_charge_e": -2.68}}, "largest_shear_stress_that_the_held_shape_leaves_GPa": 0.3, "anions'_mean_polar_shift_A": 0.281, "effective_polar_frequency_per_cm": 296, "ions'_part_of_the_permittivity_33": {"linear": 23.4, "between fields of ±1 MV/cm": 23.4}, "with_the_ions_clamped": {"e33_C_per_m2": 0.66, "C33_GPa": 433}, "ions'_part_of_e33_C_per_m2": {"linear": -2.61, "between strains of ±0.5%": -2.62}}}, "tetragonal (P4₂/nmc)": {"mean_static_permittivity": {"r²SCAN+rVV10": 55.9, "r²SCAN": 64.3, "PBEsol": 60.5, "LDA": 45.6, "HSE06": 58.9}, "static_permittivity's_principal_values": {"r²SCAN+rVV10": [18.5, 70.5, 78.6], "r²SCAN": [18.4, 77.2, 97.2], "PBEsol": [19.9, 76.3, 85.5], "LDA": [20.9, 54.9, 61.1], "HSE06": [18.8, 67.9, 90.0]}, "mean_optical_permittivity": {"r²SCAN+rVV10": 5.09, "r²SCAN": 5.05, "PBEsol": 5.56, "LDA": 5.59, "HSE06": 4.7}, "gap_eV": {"r²SCAN+rVV10": 3.83, "r²SCAN": 3.86, "PBEsol": 3.41, "LDA": 3.36, "HSE06": 5.24}, "lattice_constants_A": {"r²SCAN+rVV10": [5.203, 5.064, 5.064], "r²SCAN": [5.232, 5.077, 5.075], "PBEsol": [5.183, 5.055, 5.055], "LDA": [5.104, 5.013, 5.018], "HSE06": [5.213, 5.065, 5.063]}, "share_of_Hf_and_Zr_with_eight_bonds_of_those_that_vacancies_allow": {"r²SCAN+rVV10": 1.0, "r²SCAN": 0.93, "PBEsol": 1.0, "LDA": 1.0, "HSE06": 0.93}, "no_value": {"r²SCAN+rVV10": "It's unstable against some strain, so nothing that rests on its stiffness is given."}, "what_explains_them_in_r²SCAN+rVV10": {"volume_per_cation_site_A3": 33.35, "density_g_per_cm3": 6.95, "by_element": {"Ti": {"coordination": 4.2, "bond_A": 1.889, "bader_charge_e": 2.33, "mean_born_charge_e": 5.1, "shift_against_O_pm_per_MV_per_cm": 2.39}, "Zr": {"coordination": 6.5, "bond_A": 2.145, "bader_charge_e": 2.7, "mean_born_charge_e": 5.43, "shift_against_O_pm_per_MV_per_cm": 2.69}, "Hf": {"coordination": 6.5, "bond_A": 2.135, "bader_charge_e": 2.74, "mean_born_charge_e": 5.38, "shift_against_O_pm_per_MV_per_cm": 3.42}, "O": {"coordination": 3.1, "bond_A": 2.123, "bader_charge_e": -1.34, "mean_born_charge_e": -2.7}}, "largest_shear_stress_that_the_held_shape_leaves_GPa": 0.7, "anions'_mean_tetragonal_shift_along_a_b_c_A": [0.29, 0.0, 0.05], "effective_polar_frequency_per_cm": 193, "ions'_part_of_the_permittivity_33": {"linear": 69.5, "between fields of ±1 MV/cm": 69.2}}}, "monoclinic (P2₁/c)": {"mean_static_permittivity": {"r²SCAN+rVV10": 20.5, "r²SCAN": 20.8, "PBEsol": 21.2, "LDA": 20.1, "HSE06": 20.3}, "static_permittivity's_principal_values": {"r²SCAN+rVV10": [16.2, 21.5, 23.6], "r²SCAN": [16.7, 21.7, 24.1], "PBEsol": [17.0, 22.1, 24.6], "LDA": [16.0, 21.0, 23.2], "HSE06": [16.4, 20.8, 23.5]}, "mean_optical_permittivity": {"r²SCAN+rVV10": 4.93, "r²SCAN": 4.89, "PBEsol": 5.35, "LDA": 5.36, "HSE06": 4.53}, "Hill_bulk_and_shear_moduli_GPa": {"r²SCAN+rVV10": [172, 93]}, "gap_eV": {"r²SCAN+rVV10": 3.4, "r²SCAN": 3.38, "PBEsol": 2.99, "LDA": 3.01, "HSE06": 4.73}, "lattice_constants_A": {"r²SCAN+rVV10": [5.274, 5.101, 5.2], "r²SCAN": [5.314, 5.125, 5.194], "PBEsol": [5.279, 5.101, 5.184], "LDA": [5.221, 5.057, 5.153], "HSE06": [5.31, 5.125, 5.17]}, "what_explains_them_in_r²SCAN+rVV10": {"angles_deg": [90.0, 90.0, 99.2], "volume_per_cation_site_A3": 34.52, "density_g_per_cm3": 6.715, "by_element": {"Ti": {"coordination": 5.7, "bond_A": 2.01, "bader_charge_e": 2.35, "mean_born_charge_e": 5.17, "shift_against_O_pm_per_MV_per_cm": 0.88}, "Zr": {"coordination": 6.7, "bond_A": 2.138, "bader_charge_e": 2.68, "mean_born_charge_e": 5.31, "shift_against_O_pm_per_MV_per_cm": 0.57}, "Hf": {"coordination": 6.8, "bond_A": 2.128, "bader_charge_e": 2.72, "mean_born_charge_e": 5.23, "shift_against_O_pm_per_MV_per_cm": 0.53}, "O": {"coordination": 3.4, "bond_A": 2.128, "bader_charge_e": -1.34, "mean_born_charge_e": -2.64}}, "effective_polar_frequency_per_cm": 341, "ions'_part_of_the_permittivity_33": {"linear": 16.4, "between fields of ±1 MV/cm": 16.5}}}}, "changes": {"from": "Hf0.25Zr0.75O2, stress-free", "the polar phase's mean static permittivity": {"r²SCAN+rVV10": 2.6, "r²SCAN": 2.8, "PBEsol": 2.6, "LDA": 2.0, "HSE06": 2.4, "methods_agree_on_the_sign": "yes"}, "the polar phase's e33, in C/m²": {"r²SCAN+rVV10": -0.36, "r²SCAN": -0.52, "PBEsol": -0.29, "LDA": -0.11, "HSE06": -0.35, "methods_agree_on_the_sign": "yes"}, "the polar phase's d33 with its plane clamped, in pm/V": {"r²SCAN+rVV10": -1.13, "r²SCAN": -1.65, "PBEsol": -0.95, "LDA": -0.35, "HSE06": -1.12, "methods_agree_on_the_sign": "yes"}, "the tetragonal phase's mean static permittivity": {"r²SCAN+rVV10": 2.4, "r²SCAN": -0.9, "PBEsol": 3.9, "LDA": 2.8, "HSE06": 2.0, "methods_agree_on_the_sign": "no"}, "the monoclinic phase's mean static permittivity": {"r²SCAN+rVV10": 1.4, "r²SCAN": 1.3, "PBEsol": 1.2, "LDA": 1.1, "HSE06": 1.6, "methods_agree_on_the_sign": "yes"}}, "r²SCAN+rVV10_structure_of_the_polar_phase": {"cell_A": [[10.507, 0.0, 0.0], [0.0, 10.061, 0.0], [0.0, 0.0, 10.118]], "fractional_positions": {"Ti": "0.9792 0.9964 0.9985; 0.7694 0.4968 0.7465", "Zr": "0.9842 0.9911 0.5000; 0.0139 0.7611 0.7539; 0.9825 0.4910 0.9970; 0.9852 0.4924 0.5009; 0.0121 0.2577 0.7487; 0.0153 0.2564 0.2503; 0.7657 0.9904 0.7515; 0.7670 0.9927 0.2471; 0.7368 0.7562 0.9994; 0.7350 0.7577 0.4999; 0.7665 0.4907 0.2513; 0.7336 0.2601 0.9981; 0.4858 0.9889 0.0000; 0.4859 0.9916 0.5005; 0.4851 0.4920 0.5011; 0.5165 0.2605 0.7516; 0.5166 0.2578 0.2520; 0.2648 0.9910 0.7527; 0.2341 0.7586 0.5011; 0.2637 0.4922 0.7511; 0.2649 0.4908 0.2482; 0.2348 0.2538 0.9979; 0.2353 0.2577 0.4999", "Hf": "0.0169 0.7608 0.2483; 0.7356 0.2620 0.5040; 0.5145 0.7553 0.7480; 0.5166 0.7572 0.2497; 0.4836 0.4903 0.0004; 0.2663 0.9885 0.2503; 0.2322 0.7600 0.0022", "O": "0.8647 0.8545 0.8735; 0.8834 0.8556 0.6234; 0.8664 0.8543 0.3712; 0.8914 0.8606 0.1188; 0.9291 0.5882 0.8155; 0.8134 0.5877 0.5765; 0.9324 0.5920 0.3219; 0.8174 0.5903 0.0723; 0.8575 0.3626 0.8678; 0.8838 0.3573 0.6235; 0.8670 0.3538 0.3741; 0.8847 0.3523 0.1209; 0.9353 0.0885 0.8287; 0.8187 0.0934 0.5746; 0.9339 0.0889 0.3202; 0.8194 0.0862 0.0633; 0.6148 0.8852 0.8732; 0.6345 0.8940 0.6247; 0.6164 0.8932 0.3734; 0.6366 0.8901 0.1238; 0.6862 0.6459 0.8126; 0.5637 0.6632 0.5670; 0.6824 0.6582 0.3201; 0.5668 0.6582 0.0686; 0.6122 0.3914 0.8784; 0.6404 0.3992 0.6322; 0.6179 0.3934 0.3790; 0.6335 0.3943 0.1265; 0.6823 0.1567 0.8212; 0.5679 0.1636 0.5685; 0.6864 0.1600 0.3219; 0.5690 0.1562 0.0727; 0.3641 0.8529 0.8754; 0.3847 0.8547 0.6265; 0.3671 0.8540 0.3747; 0.3855 0.8536 0.1254; 0.4337 0.5891 0.8194; 0.3155 0.5897 0.5704; 0.4334 0.5892 0.3183; 0.3152 0.5891 0.0677; 0.3633 0.3563 0.8754; 0.3850 0.3562 0.6251; 0.3665 0.3556 0.3746; 0.3852 0.3539 0.1239; 0.4343 0.0893 0.8213; 0.3168 0.0884 0.5692; 0.4339 0.0885 0.3191; 0.3163 0.0867 0.0697; 0.1101 0.8988 0.8833; 0.1332 0.8943 0.6283; 0.1169 0.8943 0.3761; 0.1373 0.8899 0.1290; 0.1808 0.6613 0.8225; 0.0654 0.6608 0.5715; 0.1823 0.6593 0.3198; 0.0662 0.6566 0.0712; 0.1121 0.3921 0.8732; 0.1343 0.3939 0.6240; 0.1158 0.3932 0.3735; 0.1336 0.3859 0.1223; 0.1848 0.1624 0.8149; 0.0661 0.1600 0.5686; 0.1839 0.1583 0.3167; 0.0628 0.1439 0.0642"}}, "notes_on_the_results": {"doubts": ["In r²SCAN+rVV10 the tetragonal cell would deform if it were wholly free, so its permittivity is only that of a held cell. The other methods weren't tested for that."]}, "run_times": ["one phase's search with PET-MAD, and its r²SCAN+rVV10 relaxations in our DFT code, 6 runs (96 atoms): 123 to 403 s each on 8 vCPUs (AMD EPYC, Intel Xeon).", "r²SCAN+rVV10 relaxations and responses to fields and strains, for 3 phases, in our DFT code (96 atoms): 8,499 s on 16 vCPUs (Intel Xeon).", "the phases relaxed again in r²SCAN, in our DFT code, with steps from PET-MAD (96 atoms): 288 s on 8 vCPUs (Intel Xeon).", "r²SCAN relaxations and responses to fields and strains, for 3 phases, in our DFT code (96 atoms): 1,540 s on 16 vCPUs (AMD EPYC).", "the phases relaxed again in PBEsol, in our DFT code, with steps from PET-MAD (96 atoms): 177 s on 8 vCPUs (Intel Xeon).", "PBEsol relaxations and responses to fields and strains, for 3 phases, in our DFT code (96 atoms): 1,052 s on 16 vCPUs (AMD EPYC 9R45).", "the phases relaxed again in LDA, in our DFT code, with steps from PET-MAD (96 atoms): 156 s on 8 vCPUs (Intel Xeon).", "LDA relaxations and responses to fields and strains, for 3 phases, in our DFT code (96 atoms): 2,778 s on 16 vCPUs (Intel Xeon).", "HSE06 relaxations and responses to fields and strains, for 3 phases, in our DFT code (96 atoms): 413 s on one H100."]}